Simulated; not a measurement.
{"material": "amorphous As₃₉Ge₃₀Se₃₁", "family": "selector and phase-change alloys", "design": {"base": "Se", "second": "As", "second_percent": 39, "third": "Ge", "third_percent": 30, "fourth": null, "fourth_percent": 0}, "nominal_atomic_percent": {"As": 39.0, "Ge": 30.0, "Se": 31.0}, "method": "One cell of this glass, which learned potentials quenched from the melt and DFT then relaxed. One cell's values scatter about the glass's. The melts were cooled under a load, which was chosen to bring six trial glasses near their measured densities. So fast a quench leaves more disorder than a real glass has, and the composition may really crystallise or unmix. VASP then calculated the cells in r²SCAN+rVV10 at one k-point, without spin. A cell counts as relaxed if no force is over 0.15 eV/Å. A learned potential proposes how the ions follow a strain or a field, and directions in which it slides are pinned. That can leave one cell's modulus a fifth too high. The moduli are Voigt's averages, an upper bound. Neighbours are counted within 0.4 Å of the sum of their covalent radii but not across four-membered rings, and their means are over the atoms. The mean bond length averages each kind of bond's median. The formation energy is from the elements' crystals and molecules, whose runs had their own cutoff and k-meshes, with no correction. The electrons' responses are plain r²SCAN's. The spectrum is of independent electrons on a finer mesh, with the empty bands raised by HSE06's shift. Tauc's line is fitted where α is 100,000 to 400,000 per cm. The index is at 1550 nm, from that spectrum alone. The index leaves out the defects' absorption, below the Tauc gap or under 0.25 eV in r²SCAN. A nearly gapless cell's index can be a fifth from the others'.", "check_against_measurements": {"summary": "Against measurements on chalcogenide films and glasses, this method's mean error, and its root-mean-square error in a change, were: density 3% low and 4% (32 cases, and 1 with no value); Young's modulus 14% low and 20% (32 cases); index 7% high and 11% (18 cases); dielectric constant κ 4% high and 24% (8 cases, and 2 with no value); Tauc gap 22% low and 29% (27 cases). Over amorphous materials of all sorts, they were 1% high and 2% for 50 bond lengths, and 1% high and 13% for 53 coordination numbers. Between like materials the Tauc gap did no better than predicting no change. There were too few cases to judge dielectric constant κ. No formation energy or thermal conductivity was compared.", "properties": {"density": {"bar": "met", "least_change_taken_as_resolved": "10%"}, "Young's modulus": {"bar": "missed, with an error in a change of 20%, against a bar of 13% and 44% for predicting no change", "least_change_taken_as_resolved": "22%"}, "refractive index": {"bar": "missed, with an error in a change of 11%, against a bar of 3.5% and 22% for predicting no change", "least_change_taken_as_resolved": "13%"}, "mean bond length": {"bar": "missed, with an error in a change of 2.7% among films, against a bar of 2% and 22% for predicting no change", "least_change_taken_as_resolved": "4%"}, "mean coordination number": {"bar": "missed, with an error in a change of 13% (15% among films), against a bar of 10% and 69% for predicting no change", "least_change_taken_as_resolved": "17%"}}, "failed": {"Tauc gap, between like materials": "an error in a change of 29%, against a bar of 9% and 24% for predicting no change"}}, "atoms_in_the_cell": {"As": 38, "Ge": 29, "Se": 30}, "density_g_per_cm3": 4.719, "youngs_modulus_gpa": 31.196, "mean_coordination": 3.01, "mean_bond_length_angstrom": 2.459, "formation_energy_ev_per_atom": -0.032, "bulk_modulus_gpa": 22.289, "shear_modulus_gpa": 12.313, "failures": [], "structure_from_the_learned_potential": {"cubic_cell_side_angstrom": 13.825, "positions_angstrom": {"As": [[2.62, 4.531, 11.37], [1.927, 2.821, 9.755], [9.956, 11.441, 5.441], [11.083, 4.899, 11.825], [6.397, 7.722, 6.903], [13.457, 6.391, 2.583], [10.72, 0.158, 5.373], [0.978, 12.213, 1.714], [2.542, 10.345, 1.861], [0.195, 11.224, 8.782], [1.239, 13.246, 9.66], [7.635, 10.599, 8.623], [10.192, 11.044, 12.135], [2.549, 3.95, 7.63], [2.316, 0.879, 12.791], [13.659, 10.526, 4.879], [5.93, 2.516, 8.682], [13.323, 9.644, 13.539], [11.914, 8.341, 2.269], [2.882, 10.386, 11.822], [11.602, 9.653, 5.997], [8.366, 8.048, 3.915], [1.067, 8.971, 3.334], [8.739, 12.993, 12.653], [8.568, 8.615, 7.542], [2.704, 1.744, 6.424], [10.818, 7.841, 4.482], [2.275, 2.98, 4.312], [0.922, 1.756, 2.684], [0.755, 3.498, 0.873], [13.415, 12.123, 13.466], [7.482, 6.164, 5.283], [3.429, 9.452, 6.899], [12.416, 4.417, 1.686], [4.911, 4.613, 7.974], [7.429, 9.601, 5.592], [1.338, 9.447, 10.106], [1.868, 9.04, 13.674]], "Ge": [[11.63, 4.185, 9.517], [2.643, 7.747, 8.686], [8.503, 12.586, 1.283], [13.354, 8.292, 11.429], [4.556, 5.555, 10.204], [11.897, 2.879, 3.68], [4.997, 7.918, 0.89], [13.64, 5.678, 11.92], [4.364, 2.449, 3.187], [4.327, 4.043, 1.276], [1.494, 10.935, 6.664], [9.138, 3.125, 11.733], [3.991, 1.453, 9.779], [2.355, 8.065, 5.224], [11.362, 1.693, 8.995], [0.016, 12.97, 4.061], [1.559, 12.462, 11.992], [5.254, 1.64, 6.482], [8.757, 0.15, 6.965], [9.446, 9.669, 0.261], [10.173, 6.709, 10.394], [6.929, 9.55, 0.334], [12.767, 6.211, 4.91], [5.467, 6.525, 3.961], [9.378, 2.198, 1.729], [2.431, 0.343, 1.382], [10.388, 1.061, 12.472], [4.493, 3.544, 12.657], [8.315, 9.978, 10.929]], "Se": [[7.929, 2.957, 0.026], [8.153, 7.598, 11.269], [9.964, 5.487, 8.352], [10.38, 7.497, 0.633], [11.511, 8.651, 9.948], [2.329, 5.292, 1.374], [3.402, 5.931, 4.961], [9.631, 11.842, 7.921], [6.52, 11.399, 1.803], [6.251, 4.843, 11.752], [6.509, 13.379, 6.371], [10.273, 11.104, 2.022], [12.089, 0.377, 10.852], [6.306, 10.533, 12.049], [8.294, 0.444, 2.917], [12.379, 0.569, 7.076], [4.698, 1.107, 12.18], [0.355, 7.346, 6.448], [6.121, 2.987, 4.682], [2.264, 12.626, 5.123], [12.517, 4.079, 5.757], [13.707, 5.346, 9.441], [4.62, 0.254, 2.282], [3.623, 13.0, 9.157], [4.596, 7.892, 10.21], [8.972, 1.698, 8.739], [9.601, 3.802, 3.421], [6.091, 5.653, 1.708], [5.152, 8.748, 3.272], [11.43, 1.314, 0.844]]}}, "structure_relaxed_by_dft": {"cubic_cell_side_angstrom": 13.709, "positions_angstrom": {"As": [[2.632, 4.461, 11.3], [1.887, 2.713, 9.73], [9.864, 11.079, 5.368], [10.927, 4.953, 11.718], [6.161, 7.348, 7.151], [13.425, 6.307, 2.41], [10.683, 0.702, 5.241], [0.801, 12.081, 1.649], [2.489, 10.308, 1.894], [0.067, 11.12, 8.731], [1.209, 13.131, 9.497], [7.44, 10.648, 8.52], [10.085, 11.053, 11.868], [2.45, 3.803, 7.579], [2.27, 0.863, 12.675], [13.377, 10.384, 4.84], [5.905, 2.507, 8.604], [13.222, 9.523, 13.441], [11.799, 8.189, 2.293], [2.865, 10.292, 11.697], [11.438, 9.255, 5.968], [8.282, 8.003, 3.894], [1.006, 8.91, 3.34], [8.651, 12.985, 12.54], [8.217, 8.568, 7.471], [2.71, 1.604, 6.359], [10.695, 7.507, 4.422], [2.316, 2.932, 4.291], [0.892, 1.725, 2.725], [0.757, 3.412, 0.837], [13.216, 11.972, 13.24], [7.339, 6.164, 5.354], [3.468, 9.482, 6.871], [12.306, 4.355, 1.625], [4.814, 4.563, 7.847], [7.722, 9.8, 5.415], [1.289, 9.352, 10.006], [1.903, 8.952, 13.586]], "Ge": [[11.52, 4.218, 9.413], [2.642, 7.736, 8.572], [8.526, 12.496, 1.289], [13.199, 8.189, 11.342], [4.524, 5.524, 10.095], [11.714, 2.852, 3.812], [4.988, 7.842, 0.827], [13.479, 5.632, 11.884], [4.386, 2.352, 3.133], [4.367, 3.956, 1.245], [1.379, 10.827, 6.603], [9.043, 3.101, 11.614], [3.984, 1.38, 9.682], [2.348, 8.065, 5.213], [11.328, 1.749, 8.941], [13.454, 12.875, 3.992], [1.521, 12.352, 11.835], [5.258, 1.569, 6.408], [8.819, 0.198, 6.848], [9.493, 9.634, 0.17], [10.021, 6.736, 10.259], [6.996, 9.435, 0.373], [12.879, 6.102, 4.83], [5.378, 6.499, 3.976], [9.322, 2.246, 1.753], [2.345, 0.278, 1.375], [10.37, 1.1, 12.4], [4.537, 3.466, 12.535], [8.129, 10.007, 10.788]], "Se": [[7.835, 2.865, 0.026], [8.015, 7.638, 11.172], [9.829, 5.478, 8.23], [10.32, 7.412, 0.562], [11.395, 8.639, 9.828], [2.335, 5.194, 1.362], [3.283, 5.891, 4.923], [9.613, 11.688, 7.821], [6.647, 11.208, 1.967], [6.242, 4.865, 11.655], [6.532, 13.25, 6.28], [10.35, 11.056, 1.934], [12.181, 0.561, 10.869], [6.241, 10.611, 12.095], [8.262, 0.468, 2.935], [12.289, 0.599, 7.039], [4.668, 0.989, 12.11], [0.409, 7.304, 6.505], [6.149, 2.922, 4.614], [2.012, 12.547, 5.025], [12.692, 3.987, 5.742], [13.634, 5.314, 9.395], [4.533, 0.114, 2.263], [3.598, 12.823, 8.966], [4.533, 7.874, 10.179], [8.936, 1.581, 8.837], [9.519, 3.971, 3.346], [6.065, 5.622, 1.695], [4.99, 8.699, 3.206], [11.382, 1.288, 0.892]]}}, "run_times": ["melt and quench on a learned NEP in LAMMPS, and an anneal on PET-MAD-S 1.6, 6 runs (97 to 103 atoms): 809 to 1,184 s each on 4 vCPUs (AMD EPYC, Intel Xeon).", "r²SCAN+rVV10 relaxation in VASP, 6 runs (97 to 103 atoms): 325 to 672 s each on 16 vCPUs (AMD EPYC, Intel Xeon).", "r²SCAN response to a field in VASP, 4 runs (97 to 103 atoms): 1,363 to 2,671 s each on 16 vCPUs (AMD EPYC, Intel Xeon).", "r²SCAN+rVV10 force constants in VASP, 3 runs (97 to 103 atoms): 540 to 749 s each on 16 vCPUs (AMD EPYC).", "r²SCAN+rVV10 elastic constants in VASP, 6 runs (97 to 103 atoms): 839 to 2,126 s each on 16 vCPUs (AMD EPYC, Intel Xeon).", "HSE06 levels in VASP, 4 runs (97 to 103 atoms): 218 to 288 s each on 16 vCPUs (AMD EPYC, Intel Xeon).", "r²SCAN optical spectrum in VASP, 4 runs (97 to 103 atoms): 335 to 767 s each on 16 vCPUs (AMD EPYC, Intel Xeon).", "r²SCAN+rVV10 force constants in VASP, with no result: 363 s on 16 vCPUs (AMD EPYC)."]}